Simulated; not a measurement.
{"formula": "Hf2Pd9Pt", "space_group": "P4/mmm", "property": "relaxed structure and formation energy", "method": {"name": "r²SCAN", "program": "dft", "known_error": "On alloys and other crystals with few anions or none in our tests, it missed measured formation enthalpies by 0.05 eV per atom and volumes by 1.5% on average. Its competing phases and elements may have used any of our builds. Put on one zero, their energies agreed within 0.13 meV per atom in nine of ten, but about one magnetic run in fifty ended in another state."}, "notes": ["A learned potential took the relaxation's first steps, and DFT finished it. No distortion of lower symmetry was looked for, except any that an order of spins or orbitals brings, so the crystal may be unstable against one.", "The values with spin–orbit coupling rest on a further run, with no atom moved. All the others leave it out.", "The hull is built from a list of measured and predicted phases of these elements, in the same method. Most of those were relaxed by a learned potential and then loosely by DFT, which in a few left the potential's cell as it was.", "In our tests the cohesive energies of 22 transition metals missed by 0.4 eV per atom on average, and a compound carries its elements' errors in proportion.", "The states at the Fermi level are averaged over about 0.1 eV.", "A label such as Pd1 counts that element's sites, in the structure's order.", "The formation energy is relative to hcp Hf, fcc Pd (ferromagnetic in r²SCAN, unlike the real metal; the moments lower that metal by about 10 meV per Pd atom) and fcc Pt.", "Our list of phases has no other structure of this formula, so none was compared."], "values": {"formation_energy_eV_per_atom": -0.613, "energy_above_hull_meV_per_atom": 53, "cohesive_energy_eV_per_atom": 5.22, "band_gap_eV": 0.0, "states_at_fermi_level_per_eV_per_atom": 0.53, "unenhanced_sommerfeld_coefficient_mJ_per_K2_per_mol_of_atoms": 1.24, "density_g_per_cm3": 13.42, "volume_Å3_per_atom": 15.57, "magnetic_order": "none", "formation_energy_with_spin_orbit_eV_per_atom": -0.612, "band_gap_with_spin_orbit_eV": 0.0, "states_at_fermi_level_with_spin_orbit_per_eV_per_atom": 0.54, "dimensions_of_bonding": 3, "is_polar": false, "nearest_neighbours_Å": {"Hf–Pd": 2.74, "Pd–Pd": 2.79, "Pd–Pt": 2.8}, "neighbours": {"Hf": "12 Pd (4 at 2.74, 4 at 2.80 and 4 at 2.84 Å) [cuboctahedron]", "Pd1": "4 Pt at 2.80 Å and 8 Pd at 2.82 Å [cuboctahedron]", "Pd2": "8 Pd (4 at 2.79 and 4 at 2.80 Å) and 4 Hf at 2.84 Å [cuboctahedron]", "Pd3": "8 Pd at 2.79 Å and 4 Hf at 2.80 Å [cuboctahedron]", "Pd4": "2 Hf at 2.74 Å, 8 Pd (2 at 2.79, 4 at 2.80 and 2 at 2.82 Å) and 2 Pt at 2.82 Å [cuboctahedron]", "Pt": "12 Pd (4 at 2.80 and 8 at 2.82 Å) [cuboctahedron]"}, "shortest_distances_of_other_pairs_Å": {"Hf–Pt": 3.9, "Hf–Hf": 3.96, "Pt–Pt": 3.96}, "lowest_mixture_of_other_formulas": [{"formula": "HfPd5", "space_group": "Cmmm", "share_of_atoms": 0.5, "formation_energy_eV_per_atom": -0.64, "structure_is_from": "the Materials Project"}, {"formula": "HfPd4Pt", "space_group": "Cmmm", "share_of_atoms": 0.5, "formation_energy_eV_per_atom": -0.694, "structure_is_by_analogy": true}], "energy_above_that_mixture_meV_per_atom": 53}, "structure": {"cell": {"a": 3.964, "c": 11.889}, "sites": [["Hf", "2g", 0, 0, 0.3284], ["Pd", "1c", 0.5, 0.5, 0], ["Pd", "2e", 0, 0.5, 0.5], ["Pd", "2h", 0.5, 0.5, 0.3345], ["Pd", "4i", 0, 0.5, 0.1693], ["Pt", "1a", 0, 0, 0]], "relaxed_in": "r²SCAN", "before_relaxation": {"source": "a calculated one from the Alexandria database", "space_group": "P4/mmm", "cell": {"a": 3.992, "c": 12.01}, "sites": [["Hf", "2g", 0, 0, 0.3287], ["Pd", "1c", 0.5, 0.5, 0], ["Pd", "2e", 0, 0.5, 0.5], ["Pd", "2h", 0.5, 0.5, 0.3347], ["Pd", "4i", 0, 0.5, 0.1694], ["Pt", "1a", 0, 0, 0]]}}, "notes_on_the_results": {"notes": ["No lower state came from starting with parallel or opposed spins."]}, "run_times": {"relaxation_and_ground_state": ["The learned potential PET-MAD, first guess at the structure, which DFT may not use (12 atoms): 16 s on 4 vCPUs (AMD EPYC).", "r²SCAN single point, 9 runs (12 atoms): from 15 s (196 k-points, light settings) to 38 s (486 k-points) on 4 vCPUs (Intel Xeon), summing to 3.7 min.", "r²SCAN single point, 3 runs (24 atoms, spin-polarised, light settings): from 8 s (98 k-points) to 42 s (100 k-points) on 16 vCPUs, summing to 79 s.", "r²SCAN relaxation, 2 runs (12 atoms): 14 s (196 k-points, 6 steps) and 21 s (486 k-points, 5 steps) on 16 vCPUs (Intel Xeon).", "r²SCAN single point with band energies (12 atoms, 256 k-points, bands at 126 k-points): 16 s on 16 vCPUs (Intel Xeon).", "r²SCAN single point with density of states (12 atoms, 150 k-points, 1,200-point k-mesh for the density of states): 10 s on 16 vCPUs (Intel Xeon).", "r²SCAN+SOC single point with density of states (12 atoms, 150 k-points, 1,200-point k-mesh for the density of states): 98 s on 16 vCPUs (Intel Xeon).", "Together these used 79 vCPU-minutes."]}}